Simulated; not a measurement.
{"formula": "YZnInS3", "space_group": "Cmcm", "property": "refractive index and optical absorption", "method": {"name": "r²SCAN by independent particles, moved to HSE06's gap, without excitons, local fields, phonons or spin–orbit coupling", "program": "dft", "known_error": "In our tests on 54 crystals with direct gaps over 1.2 eV, it missed the refractive index measured below the gap by 3% on average, while Abbe numbers were about a quarter too high, and absorption near the edge was often only half the measured."}, "notes": ["The onsets share the error of HSE06's gap. In our tests on 150 semiconductors to which it gave 1 to 4 eV, HSE06 missed the measured gap by 0.3 eV on average, and was up to about 1 eV too narrow in ionic ones.", "Coordinates of k are in the reciprocal axes of the conventional cell.", "The remaining notes are on the crystal's structure and ground state.", "The gap in r²SCAN is typically 20 to 30% too narrow, by our tests."], "structure": {"cell": {"a": 3.947, "b": 14.125, "c": 10.552}, "sites": [["Y", "4a", 0, 0, 0], ["Zn", "4c", 0, 0.4625, 0.25], ["In", "4c", 0, 0.7491, 0.25], ["S", "4c", 0, 0.0611, 0.25], ["S", "8f", 0, 0.3751, 0.0658]], "relaxed_in": "r²SCAN", "starting_structure": "a calculated one from the Open Quantum Materials Database"}, "values": {"refractive_index_at_long_wavelengths": 2.53, "electronic_permittivity": 6.39, "refractive_index_at_589_nm": 2.72, "refractive_index_at_589_nm_by_polarisation": {"along a": 2.74, "along b": 2.74, "along c": 2.68}, "birefringence_at_long_wavelengths": 0.053, "birefringence_at_589_nm": 0.064, "abbe_number": null, "onset_of_direct_absorption_at_1_per_μm_eV": 2.9, "onset_above_band_gap_eV": 0.32, "onset_of_direct_absorption_at_10_per_μm_eV": 3.66, "direct_absorption_at_589_nm_per_μm": 0, "efficiency_of_an_ideal_solar_cell_0.5_μm_thick_by_direct_absorption_percent": 5.2}, "ground_state": {"method": "r²SCAN", "program": "dft", "energy_above_hull_meV_per_atom": 96, "magnetic_order": "none"}, "notes_on_the_results": {"notes": ["Every transition is moved up by 0.44 eV, which makes the least direct gap 2.69 eV, as in HSE06. The band gap in HSE06 is 2.59 eV, and without phonons nothing is absorbed between the two.", "The transition across r²SCAN's least direct gap, at the zone-boundary point k = (0, 1, 0), is weak: its Kane energy 2|p|²/m is 0.05 eV, as a mean over polarisations (0.00 along a, 0.15 along b and 0.00 along c). The first transition at that point whose mean Kane energy is 1 eV or more lies 0.21 eV higher.", "Some polarisation reaches 1 per μm at 2.87 eV, and at 3.42 eV all of them do, a spread of 0.55 eV. By axis, it is first reached at 3.42 eV along a, 2.87 eV along b and 2.95 eV along c.", "Up to 10 eV, the mean ε₂, smoothed by 0.1 eV, has a peak of 14 at 4.9 eV.", "The mean index rises by 0.1716 from 656 to 486 nm, for an Abbe number of 10.0, which doesn't count, since the crystal absorbs at or near those wavelengths.", "Sunlight (AM1.5G) offers 5.2 mA/cm² above the band gap of 2.59 eV, of which a film 500 nm thick on a mirror, with no reflection at its front, absorbs 2.5 by direct transitions. With only the radiative loss of a perfect absorber with that gap, a film's efficiency would be 5.2%."]}, "run_times": {"this_property": ["HSE06 single point with band energies (12 atoms, 48 k-points, bands at 1 k-point): 24 s on 16 vCPUs (AMD EPYC).", "r²SCAN single point with independent-particle optics, 2 runs (12 atoms, 81 k-points): 24 s (1 k-point for the optics, 32 empty bands) and 7.1 min (65 empty bands, k·p interpolation between the k-points) on 4 vCPUs (AMD EPYC).", "Together these used 36 vCPU-minutes."]}}